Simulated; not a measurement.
{"formula": "VRuAs", "space_group": "F-43m", "property": "point defect", "of": {"defect": "Te on As's site"}, "method": {"name": "DD-RSH-CAM supercell at one k-point, with the atoms held where r²SCAN left them after a search in PBEsol, and corrected for its size", "program": "VASP 6.6.1, with our DFT code for the band gap and the permittivities, and pydefect 0.10.1 for the correction", "known_error": "Seventeen donors' levels were 0.19 eV from measured ones on average, but the six deeper than 0.1 eV were 0.4 off and the worst 1.7."}, "notes": ["Charges from +1 to −1 were calculated, in a supercell of 48 atoms whose images lie 10.0 Å apart. There, at one mean-value k-point, away from Γ, VASP relaxed eleven defect structures with PBEsol, and then, with r²SCAN, the best at each charge that the defect held. A relaxation stops, often at its first step in the second functional, once it is predicted to gain under 4 meV more in the first or 8 meV in the second, and that gain is counted. One that runs out of steps may have up to 50 meV left. The size correction (after Kumagai and Oba) uses a static permittivity of 45."], "caution": "Some of these results are doubtful; see the notes after them.", "values": {"host_band_gap_eV": 1.0, "stable_charges": null, "transition_levels": null}, "structure": {"cell": {"a": 5.75}, "sites": [["V", "4a", 0, 0, 0], ["Ru", "4c", 0.25, 0.25, 0.25], ["As", "4b", 0.5, 0.5, 0.5]], "relaxed_in": "r²SCAN", "starting_structure": "a calculated one from the Open Quantum Materials Database"}, "ground_state": {"method": "r²SCAN", "program": "our DFT code", "energy_above_hull_meV_per_atom": 0, "magnetic_order": "none"}, "notes_on_the_results": {"notes": ["VASP then ran DD-RSH-CAM on two of the defect's structures and on the perfect cell, with the atoms held. Those are the states that were stable in r²SCAN or might become so, and the hybrid hasn't tested any other charge. The valence-band top is the perfect cell's highest level, moved by r²SCAN's step from its k-point to the true top, and the gap of 1.0 eV is DD-RSH-CAM's by our DFT code. DD-RSH-CAM's share of exact exchange falls from 100% at short range to 4% at long range, which is the inverse of the crystal's electronic permittivity, and is half way between at 0.3 Å. Where a band edge is made of d levels whose shell isn't full, DD-RSH-CAM's gap can be far too wide: by 1 to 3 eV in the monoxides from MnO to NiO (Liu et al., 2020, J. Phys.: Condens. Matter 32, 015502). In our tests it is 0.7 eV too wide in TiO₂, whose shell is empty, and in LiCoO₂, whose cobalt has no moment, it is 6.5 eV where HSE06 gives 4.2.", "The defect seems to be neutral at every Fermi level, with no level found in the gap. No positive state was found to be stable in the gap (though the crossing (+1/0) lies only 0.41 eV inside the valence band). No negative state was found to be stable in the gap.", "Counting from the valence-band top, the study from r²SCAN's energies, in HSE06's gap of 1.2 eV, has (+1/0) shallow, under 0.01 eV from the conduction-band bottom by a hydrogen-like model.", "At a charge of 0, with one unpaired electron, it has 4 Ru at 2.56 Å and 6 V at 2.93 Å, where As had 4 Ru at 2.49 Å and 6 V at 2.87 Å.", "At a charge of 0 the host's own atoms have taken moments in the hybrid, which the runs without spin lack. That can make it far too stable, so these levels and energies can't be trusted. At a charge of −1 the extra electrons spread widely from each of the search's usual starting structures that settled in PBEsol, whose conduction band lies too low. So four distorted starting structures were relaxed again at a k-point where that band lies 0.29 eV higher. None gave a settled structure with those electrons localised in the gap. A DX centre isn't ruled out.", "In our runs such a defect very seldom keeps an odd electron at every Fermi level, so another stable charge and its level may well have been missed. Only the nearest neighbours are listed, so longer bonds may be left out.", "The remaining notes are on the crystal's structure and ground state.", "Learned potentials relaxed some other structures of this formula and put them higher, and DFT didn't calculate them, so one may still be lower.", "In r²SCAN, a gap as narrow as this crystal's is often half the real one, or less."]}, "run_times": {"this_property": ["Our DFT code, r²SCAN DFPT permittivity and Born charges with their ground state (3 atoms, 8×8×8 k-mesh, further k-points of its own for the field's response): 16 s on 4 vCPUs (AMD EPYC).", "Our DFT code, RPA@r²SCAN dielectric matrix at one q-point with its ground state (3 atoms, 2×2×2 k-mesh, 427 empty bands, 150 eV screening cutoff): 4 s on 4 vCPUs (AMD EPYC).", "Our DFT code, DD-RSH-CAM single point (3 atoms, 7×7×7 k-mesh): 16 s on 16 vCPUs (AMD EPYC).", "Our DFT code, DD-RSH-CAM's screened stand-in single point with band energies (3 atoms, 7×7×7 k-mesh, bands at 7 k-points): 71 s on 16 vCPUs (AMD EPYC).", "Our DFT code, r²SCAN single point (3 atoms, 6×6×6 k-mesh): 5 s on 4 vCPUs (AMD EPYC).", "Our DFT code, HSE06 single point with band energies (3 atoms, 7×7×7 k-mesh, bands at 7 k-points): 45 s on 16 vCPUs (AMD EPYC).", "Our DFT code, r²SCAN single point with band energies (3 atoms, 7×7×7 k-mesh, bands at 4 k-points): 5 s on 4 vCPUs (AMD EPYC).", "Our DFT code, r²SCAN DFPT Γ-point phonons, permittivity and Born charges with their ground state (3 atoms, 8×8×8 k-mesh, further k-points of its own for the field's response): 19 s on 4 vCPUs (AMD EPYC).", "pydefect, finite-size charge corrections, 10 runs: 2 to 3 s each on 4 vCPUs (AMD EPYC), summing to 24 s.", "Its runs, timed or not, include those on the perfect crystal, and the semilocal search for the defect's structures."]}}